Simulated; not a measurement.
{"formula": "La2ZnIn", "space_group": "P4/mmm", "property": "magnetic ground state among collinear orders", "method": {"name": "r²SCAN", "program": "dft", "known_error": "On metals with no moment on V to Ni or in an f shell in our tests, it told rightly whether a magnet has a net moment or is an antiferromagnet in 4 of 7, gave moments to 7 of 18 that have no magnetic order, and made weak magnets' moments several times too large. Its competing phases and elements may have used any of our builds. Put on one zero, their energies agreed within 0.13 meV per atom in nine of ten, but about one magnetic run in fifty ended in another state."}, "caution": "Some of these results are doubtful; see the notes after them.", "structure": {"cell": {"a": 3.836, "c": 7.798}, "sites": [["La", "2g", 0, 0, 0.229], ["Zn", "1c", 0.5, 0.5, 0], ["In", "1d", 0.5, 0.5, 0.5]], "relaxed_in": "r²SCAN", "starting_structure": "a calculated one, made by putting other elements into a structure from the Materials Project or the Crystallography Open Database and relaxing it with the learned potential PET-OMat"}, "values": {"magnetic_order": "none", "kind_of_order_is_decided_in_this_method": true, "net_moment_μB_per_formula_unit": 0.0}, "ground_state": {"method": "r²SCAN", "program": "dft", "energy_above_hull_meV_per_atom": 21}, "notes_on_the_results": {"notes": ["Learned potentials relaxed some other structures of this formula and put them higher, and DFT didn't calculate them, so one may still be lower.", "No lower state came from starting with parallel or opposed spins."]}}